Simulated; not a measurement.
{"formula": "Ca3Au", "space_group": "Pnma", "property": "surface energy and work function", "of": {"face": "(0 0 1)", "termination": "Au, with Ca at 0.66 Å beneath it as cut"}, "method": {"name": "r²SCAN on a slab", "program": "dft", "known_error": "In our r²SCAN tests, work functions were 0.2 eV too low on average and up to 0.7 (37 faces of 16 crystals), and five elements' mean surface energies within 21% of measurement; compounds' are untested."}, "notes": ["The surface stress is rough: in our test on one face of a metal, it went from 0.8 to 1.9 N/m with the mesh and the thickness.", "The cut breaks 13.0 Ca–Ca (3.75 to 3.90 Å) and 10.4 Ca–Au (2.95 to 3.48 Å) bonds per nm², for the two new faces together.", "The slab is bare and stoichiometric. A learned potential (PET-OMat) chose its cut and starting positions, from which r²SCAN relaxed it. A reconstruction may have been missed, and no other thickness was tried.", "The values leave out spin–orbit coupling."], "caution": "Some of these results are doubtful; see the notes after them.", "structure": {"cell": {"a": 7.765, "b": 9.936, "c": 6.831}, "sites": [["Ca", "4c", 0.0367, 0.25, 0.1449], ["Ca", "8d", 0.1732, 0.0654, 0.6655], ["Au", "4c", 0.3774, 0.25, 0.9523]], "relaxed_in": "r²SCAN", "starting_structure": "a measured one from the Crystallography Open Database", "slab": {"atoms": 32, "thickness_A": 13.7, "surface_cell": {"a": 7.77, "b": 9.94, "gamma": 90.0}}}, "values": {"surface_energy_J_per_m2": 0.67, "work_function_eV": 2.95, "tensile_surface_stress_averaged_over_directions_N_per_m": -0.6, "outer_atoms_move_out_from_slab_middle_A": {"Au": -1.1}}, "ground_state": {"method": "r²SCAN", "program": "dft", "energy_above_hull_meV_per_atom": 1, "magnetic_order": "none"}, "notes_on_the_results": {"notes": ["Relaxing forms new Ca–Au bonds of 3.02 Å in place of severed ones.", "It moves Au atoms by up to 1.1 Å, so the values are of a face that has rearranged, and may no longer end as it was cut.", "Another cut of this face gives 0.69 J/m²."]}, "run_times": {"this_property": ["The learned potential PET-OMat, first guess at the structure, which DFT may not use (16 atoms): 11 s on 4 vCPUs (AMD EPYC).", "The learned potential PET-OMat, screening and relaxations of candidate slabs, 3 runs (at most 112 atoms): from 61 s (1 face) to 4.1 min (14 faces) on 16 vCPUs (AMD EPYC), summing to 6.8 min.", "r²SCAN relaxation in a fixed cell, 5 runs (cell with vacuum, 4 steps): from 56 s (32 atoms, 30 k-points) to 4.5 min (64 atoms, 12 k-points) on 16 vCPUs (AMD EPYC), summing to 9.8 min.", "r²SCAN single point, 9 runs: from 28 s (16 atoms, 432 k-points) to 4.5 min (64 atoms, 24 k-points, cell with vacuum) on 16 vCPUs (AMD EPYC), summing to 12 min.", "Together these used 7.7 vCPU-hours.", "These runs were for 5 cuts of its faces together."]}}